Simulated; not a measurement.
{"formula": "Rb3GdBr2Cl4", "space_group": "C2", "property": "orbital make-up of the electronic states", "method": {"name": "r²SCAN+rVV10, with Löwdin's projections of the states", "program": "our DFT code", "known_error": "In our tests on 61 crystals, our DFT code and VASP agreed within 0.05 eV on a centre and 1 point on a share nine times in ten, but another choice of orbitals often changes a share by 10 to 60% of itself, and typically moves a centre by 0.1 eV, or by 0.3 for an early metal's d and 0.7 for a metal's p."}, "notes": ["Our DFT code projects the states on free atoms' orbitals, made orthogonal by Löwdin's method, and our own script averages over energy, so counts and shares are approximate.", "A shell's centre is the mean energy of the middle 80% of its filled states, over all its element's atoms, and its marks are the means around their 10% and 90% points. Its count includes its share of the bonds, so a formally empty shell has one too.", "r²SCAN puts Gd's filled 4f states about 3 eV too high, and its empty ones too low.", "Energies are from the valence-band top, and states are counted down to −12 eV, or −17 for Rb 4p, Gd 5d, Br 4p and Cl 3p. A shell may have gaps between its marks, so its centre is a mean and needn't be a level. Weight in a distant band can pull a mark far out, and the centre too.", "The shares of the highest filled and the lowest empty state are means over any states that are degenerate with them. Those within 0.3 eV can differ, since a flatter band nearby can outweigh that state.", "The rest of the states lies in shells that aren't named, such as most elements' outer s, or in no orbital, as between the atoms. Most metals' empty p shells aren't projected on, so their neighbours' counts and shares take in part of that weight.", "The d shell of Gd is wide enough to take in part of the neighbours' states, so its weight in the filled states can be too high.", "These states are calculated without spin–orbit coupling, which would split Br 4p, Gd 4f and Rb 4p.", "The remaining notes are on the crystal's structure and ground state.", "The gap of a halide in r²SCAN+rVV10 is typically 25 to 35% too narrow, by our tests.", "r²SCAN+rVV10 can choose the wrong magnetic order, or give one to a crystal that really has none."], "caution": "The crystal's structure or ground state is in some doubt; see the notes after the results.", "structure": {"cell": {"a": 8.199, "b": 13.464, "c": 7.87, "beta": 114.17}, "sites": [["Rb", "2a", 0, 0, 0], ["Rb", "2a", 0, 0.3142, 0], ["Rb", "2b", 0, 0.84, 0.5], ["Gd", "2a", 0, 0.6474, 0], ["Br", "4c", 0.2301, 0.797, 0.2327], ["Cl", "4c", 0.1836, 0.657, 0.7873], ["Cl", "4c", 0.2264, 0.5064, 0.2056]], "relaxed_in": "r²SCAN+rVV10", "starting_structure": "a calculated one, made by putting other elements into a structure from the Materials Project or the Crystallography Open Database and relaxing it with the learned potential PET-OMat"}, "values": {"filled_shells": {"Rb 4p": {"electrons_per_atom": 6.0, "centre_eV": -8.8, "lower_mark_eV": -8.9, "upper_mark_eV": -8.7}, "Gd 5d": {"electrons_per_atom": 1.6, "centre_eV": null, "lower_mark_eV": null, "upper_mark_eV": -1.1}, "Gd 4f": {"electrons_per_atom": 7.1, "centre_eV": -3.21, "lower_mark_eV": -3.3, "upper_mark_eV": -3.1}, "Br 4p": {"electrons_per_atom": 5.6, "centre_eV": -0.57, "lower_mark_eV": -1.4, "upper_mark_eV": -0.1}, "Cl 3p": {"electrons_per_atom": 5.6, "centre_eV": -1.25, "lower_mark_eV": -2.0, "upper_mark_eV": -0.6}}, "shares_within_0.3_eV_of_the_valence_band_top_percent": {"Br 4p": 86, "Cl 3p": 12, "the rest": 1}, "shares_within_0.3_eV_of_the_conduction_band_bottom_percent": {"Gd 4f": 98, "Cl 3p": 1, "the rest": 1}, "shares_of_the_highest_filled_state_percent": {"Br 4p": 93, "Cl 3p": 5, "the rest": 1}, "shares_of_the_lowest_empty_state_percent": {"Gd 4f": 99, "the rest": 1}, "other_spins_edge_below_the_valence_band_top_eV": 0.03, "other_spins_edge_above_the_conduction_band_bottom_eV": 1.12, "top_and_bottom_have_opposite_spins": true}, "ground_state": {"method": "r²SCAN+rVV10", "program": "our DFT code", "energy_above_hull_meV_per_atom": 83, "magnetic_order": "ferromagnetic", "kind_of_order_is_decided_in_this_method": false}, "notes_on_the_results": {"notes": ["Part of Gd 5d lies far down, among the s bands, which pull its lower mark down to −13.3 eV, and can pull its centre too, which comes out at −3.06 eV, so neither is given as a value.", "The highest energy at which Rb 4p holds most of the states is −8.67 eV, and the next band begins 5.40 eV above that.", "The remaining notes are on the crystal's structure and ground state.", "The magnetic order is undecided, since the lowest states are too close to rank with confidence. The spins lie 7.9 Å or more apart and hardly couple, so they would be paramagnetic at all but the lowest temperatures."]}, "run_times": {"this_property": ["Our DFT code, r²SCAN+rVV10 single point with density of states (10 atoms, 4×4×4 k-mesh, 648-point k-mesh for the density of states, spin-polarised): 3.6 min on 16 vCPUs (Intel Xeon)."]}}